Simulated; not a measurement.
{"title": "The residual resistivity of Ru (hcp) with Si on sites of Ru, 3.1 for each 100 of all its sites", "composition, at.%": {"Ru": 96.9, "Si": 3.1}, "the perfect crystal": "Ru (hcp), P6_3/mmc (194)", "series": ["The residual resistivity of Ru (hcp) with Si on sites of Ru", "The residual resistivity of Ru (hcp) with defects, about 3 for each 100 of all the crystal's sites", "The residual resistivity of metals with Si on sites of the host, about 3 for each 100 of all the crystal's sites"], "method": "The Kubo–Greenwood formula, summed by our own script on the levels and velocities of plane-wave PAW DFT in VASP 6.6.1, in r²SCAN, PBEsol and LDA, all on structures that PBEsol relaxed at 400 eV on 2×2×2 k-points. Each method has one self-consistent run on each cell, on 8 other inequivalent k-points, at 400 eV, with a Gaussian smearing of 0.1 eV and the PBE PAW datasets Si and Ru. The runs have no spin, and no moments were tried. A periodic cell conducts perfectly by itself, so each one's conductivity, as a mean over directions, was summed with an added scattering rate η of 0.1 to 0.5 eV (a Lorentzian's half width), and fitted to 1/(ρ + aη) + cη. The result is the cells' mean ρ, and the extrapolation is our own. The atoms are at rest, so it leaves out phonons, as well as grain boundaries, surfaces, spin–orbit coupling and localisation beyond the cell.", "structures found by": "Three supercells of different shapes each had 192 Ru sites. In each, 6 random Ru atoms were replaced by Si. Each cell was shaken and relaxed on the learned potential PET-MAD, and PBEsol then relaxed its atoms and its cell. The disorder is frozen in, and wasn't annealed. We didn't calculate whether the crystal would hold so much, or would hold it in this form, so a real film may instead have other defects, clusters or a second phase.", "our tests": "We compared about 680 of our results with about 3 defects for each 100 sites, in PBEsol, with the dilute limit by another method and program, which they needn't match exactly. In hosts with ample carriers, about 530 defects with no spin gave a median of 0.99 times that limit, with four fifths between 0.78 and 1.22 times, and all between 0.3 and 2.5. Another 70 weak scatterers, whose limit is under 5 µΩ·cm, gave 0.8 to 2.3 times, and 34 that were run with spin 0.2 to 1.9. In semimetals and other hosts with few carriers, 46 gave 0.1 to 3.3 times. That leaves out the cases that we call unresolved and ten whose guests lay in another place, and no larger amount was compared. The functionals share these errors, so their spread is no bound on them.", "lab check": "This method narrowly passed its lab check on crystals. r²SCAN (or PBEsol, for three with moments) was off by a factor of 1.32 on average, where our limit for passing is 1.35, against the measured residual resistivities of 21 crystals with 2 to 26% of vacancies or solutes. It gave 0.6 to 1.3 times the measured value, but 3.5 times for one nitride whose perfect crystal is unstable. It put in the right order all ten pairs that differ only in amount, and whose measured values differ by over 20%. None had interstitials or exchanged atoms, and none was of NiAl, TiN, Ru, Mo, Rh or Ir.", "results": {"r²SCAN": {"the residual resistivity, in µΩ·cm": 22.8, "the same from each cell alone, µΩ·cm": [21.3, 22.8, 24.4], "the same from η of 0.2 to 0.6 eV, µΩ·cm": 23.6, "the same for the perfect crystal, which should give zero, µΩ·cm": 0.3, "states at the Fermi level, per eV and atom": 0.76, "the perfect crystal's states there": 0.83}, "PBEsol": {"the residual resistivity, in µΩ·cm": 23.0, "the same from each cell alone, µΩ·cm": [21.8, 22.7, 24.3], "the same from η of 0.2 to 0.6 eV, µΩ·cm": 23.8, "the same for the perfect crystal, which should give zero, µΩ·cm": 0.3, "states at the Fermi level, per eV and atom": 0.79, "the perfect crystal's states there": 0.85}, "LDA": {"the residual resistivity, in µΩ·cm": 22.5, "the same from each cell alone, µΩ·cm": [21.1, 22.4, 24.0], "the same from η of 0.2 to 0.6 eV, µΩ·cm": 23.3, "the same for the perfect crystal, which should give zero, µΩ·cm": 0.3, "states at the Fermi level, per eV and atom": 0.79, "the perfect crystal's states there": 0.86}}, "the methods' range, as % of their mean": 2, "the resistivity over the number of defects for each 100 of all the sites, µΩ·cm": {"r²SCAN": 7.3, "PBEsol": 7.4, "LDA": 7.2}, "each element's rough share of the states at the Fermi level within the atoms' spheres, in r²SCAN, %": {"Ru": 100, "Si": 0}, "the relaxed cells, in PBEsol": {"density, g/cm³": 12.4, "the perfect crystal's density, g/cm³": 12.7, "swelling over the perfect crystal with as many sites, % by volume (unsure by 0.5 points or more)": -0.2, "the largest principal strain of any cell against the perfect crystal, at equal volumes, % (unsure by up to 2 points)": 0.2, "rms move of the atoms from their sites, Å": 0.02, "shortest and typical distance from an atom of the first element to the nearest of the second, Å": {"Si–Si": [2.75, 3.74], "Si–Ru": [2.56, 2.6], "Ru–Ru": [2.59, 2.61]}}, "the first cell": {"vectors, Å": [[5.368, -9.299, -8.483], [10.735, 0.003, 8.478], [-5.366, -9.288, 8.472]], "atoms, Å": [["Si", 0.0, -7.75, 1.06], ["Si", 6.71, -8.46, -1.0], ["Si", 6.71, -10.13, -3.24], ["Si", 5.36, -1.55, 3.16], ["Si", 8.06, -3.09, 5.3], ["Si", 1.34, -3.87, -1.05], ["Ru", 1.35, -14.72, 1.07], ["Ru", 2.69, -15.51, 3.17], ["Ru", 0.0, -12.4, 1.05], ["Ru", 1.35, -13.17, 3.17], ["Ru", 0.0, -12.39, 5.28], ["Ru", 1.33, -13.16, 7.41], ["Ru", -1.33, -10.07, 5.29], ["Ru", 0.0, -10.84, 7.43], ["Ru", -2.68, -7.73, 5.29], ["Ru", -1.35, -8.53, 7.41], ["Ru", 2.69, -17.03, 1.04], ["Ru", 4.03, -17.79, 3.18], ["Ru", 4.02, -14.73, 5.29], ["Ru", 5.37, -15.49, 7.41], ["Ru", 2.68, -12.38, 1.05], ["Ru", 4.02, -13.17, 3.17], ["Ru", 2.68, -12.39, 5.31], ["Ru", 4.02, -13.18, 7.41], ["Ru", 1.34, -10.08, 1.06], ["Ru", 2.69, -10.84, 3.17], ["Ru", 1.34, -10.07, 5.3], ["Ru", 2.69, -10.84, 7.41], ["Ru", 1.34, -10.06, 9.53], ["Ru", 2.7, -10.86, 11.65], ["Ru", 1.33, -8.51, 3.19], ["Ru", -0.01, -7.75, 5.28], ["Ru", 1.34, -8.51, 7.41], ["Ru", 0.0, -7.73, 9.52], ["Ru", 1.34, -8.5, 11.65], ["Ru", -1.34, -5.4, 5.3], ["Ru", 0.0, -6.19, 7.42], ["Ru", 4.02, -14.71, 1.05], ["Ru", 5.37, -15.48, 3.17], ["Ru", 2.69, -12.39, -3.2], ["Ru", 4.03, -13.14, -1.06], ["Ru", 6.72, -14.71, 5.29], ["Ru", 8.06, -15.48, 7.41], ["Ru", 5.37, -12.38, 1.05], ["Ru", 6.71, -13.16, 3.16], ["Ru", 5.36, -12.39, 5.29], ["Ru", 6.72, -13.16, 7.42], ["Ru", 5.37, -12.39, 9.52], ["Ru", 6.72, -13.16, 11.67], ["Ru", 4.0, -10.06, -3.19], ["Ru", 5.38, -10.8, -1.08], ["Ru", 4.03, -10.07, 1.05], ["Ru", 5.36, -10.84, 3.18], ["Ru", 4.03, -10.07, 5.28], ["Ru", 5.37, -10.84, 7.42], ["Ru", 4.03, -10.06, 9.53], ["Ru", 5.36, -10.83, 11.65], ["Ru", 2.68, -7.74, -3.19], ["Ru", 3.99, -8.52, -1.06], ["Ru", 2.68, -7.73, 1.07], ["Ru", 4.02, -8.52, 3.19], ["Ru", 2.69, -7.74, 5.3], ["Ru", 4.03, -8.51, 7.42], ["Ru", 2.69, -7.73, 9.53], ["Ru", 4.03, -8.51, 11.65], ["Ru", 8.06, -17.04, 5.29], ["Ru", 9.41, -17.82, 7.42], ["Ru", 1.36, -5.41, 1.05], ["Ru", 2.69, -6.18, 3.18], ["Ru", 1.34, -5.42, 5.3], ["Ru", 2.68, -6.19, 7.41], ["Ru", 6.71, -14.71, 1.05], ["Ru", 8.04, -15.5, 3.17], ["Ru", 0.0, -3.11, 1.07], ["Ru", 1.34, -3.88, 3.15], ["Ru", 5.37, -12.41, -3.19], ["Ru", 6.71, -13.16, -1.08], ["Ru", 9.39, -14.71, 9.54], ["Ru", 0.01, -15.5, 3.17], ["Ru", 8.05, -12.39, 5.29], ["Ru", 9.39, -13.16, 7.41], ["Ru", 8.06, -12.37, 9.53], ["Ru", -1.34, -13.17, 3.17], ["Ru", 6.71, -10.06, 1.07], ["Ru", 8.06, -10.84, 3.18], ["Ru", 6.7, -10.07, 5.3], ["Ru", 8.05, -10.84, 7.41], ["Ru", 6.71, -10.07, 9.55], ["Ru", 8.06, -10.84, 11.65], ["Ru", 6.71, -10.06, 13.78], ["Ru", -2.69, -10.83, 7.41], ["Ru", 5.38, -7.79, -3.17], ["Ru", 5.35, -7.74, 1.08], ["Ru", 6.7, -8.52, 3.16], ["Ru", 5.37, -7.73, 5.3], ["Ru", 6.71, -8.52, 7.4], ["Ru", 5.38, -7.74, 9.53], ["Ru", 6.71, -8.51, 11.65], ["Ru", 5.36, -7.75, 13.77], ["Ru", -4.02, -8.51, 7.42], ["Ru", 4.04, -5.45, -3.19], ["Ru", 5.38, -6.18, -1.06], ["Ru", 4.03, -5.42, 1.06], ["Ru", 5.36, -6.19, 3.19], ["Ru", 4.02, -5.4, 5.3], ["Ru", 5.36, -6.19, 7.42], ["Ru", 4.02, -5.41, 9.53], ["Ru", 5.37, -6.19, 11.66], ["Ru", 9.39, -14.71, 5.29], ["Ru", 10.74, -15.49, 7.41], ["Ru", -2.7, -12.4, 5.3], ["Ru", 4.05, -3.9, -1.07], ["Ru", 2.68, -3.12, 1.06], ["Ru", 4.02, -3.87, 3.18], ["Ru", 2.69, -3.12, 5.29], ["Ru", 4.02, -3.85, 7.42], ["Ru", 8.05, -12.38, 1.04], ["Ru", 9.39, -13.16, 3.17], ["Ru", 1.34, -0.77, 1.07], ["Ru", 2.69, -1.56, 3.16], ["Ru", 8.04, -10.81, -1.07], ["Ru", 0.0, -17.04, 1.05], ["Ru", 6.72, -8.54, -5.32], ["Ru", 10.73, -12.39, 5.29], ["Ru", 1.34, -13.17, -1.07], ["Ru", 9.39, -10.07, 1.04], ["Ru", 10.74, -10.84, 3.16], ["Ru", 9.39, -10.07, 5.29], ["Ru", 10.74, -10.84, 7.41], ["Ru", 9.4, -10.07, 9.53], ["Ru", 0.0, -10.85, 3.19], ["Ru", 8.03, -7.78, -3.16], ["Ru", 9.42, -8.53, -1.05], ["Ru", 8.05, -7.74, 1.08], ["Ru", 9.4, -8.52, 3.18], ["Ru", 8.05, -7.75, 5.29], ["Ru", 9.41, -8.5, 7.41], ["Ru", 8.04, -7.73, 9.54], ["Ru", -1.34, -8.51, 3.18], ["Ru", 1.35, -14.72, 5.29], ["Ru", 8.05, -6.17, -1.05], ["Ru", 6.72, -5.42, 1.06], ["Ru", 8.05, -6.18, 3.19], ["Ru", 6.72, -5.44, 5.29], ["Ru", 8.05, -6.2, 7.42], ["Ru", 6.71, -5.42, 9.54], ["Ru", 8.05, -6.19, 11.65], ["Ru", 12.08, -14.71, 5.29], ["Ru", 2.69, -15.48, -1.08], ["Ru", 5.37, -3.09, 1.05], ["Ru", 6.73, -3.88, 3.17], ["Ru", 5.35, -3.08, 5.3], ["Ru", 6.73, -3.87, 7.42], ["Ru", 10.73, -12.39, 1.05], ["Ru", 12.08, -13.16, 3.17], ["Ru", -1.33, -10.07, 9.52], ["Ru", 9.42, -10.06, -3.19], ["Ru", 10.73, -10.84, -1.08], ["Ru", 12.09, -10.07, 5.29], ["Ru", 2.68, -10.84, -1.06], ["Ru", 10.74, -7.75, 1.06], ["Ru", 12.08, -8.52, 3.17], ["Ru", 10.73, -7.73, 5.32], ["Ru", 1.35, -8.51, -1.08], ["Ru", 9.4, -5.42, 1.06], ["Ru", 10.74, -6.2, 3.17], ["Ru", 9.38, -5.44, 5.29], ["Ru", 10.72, -6.2, 7.42], ["Ru", 9.37, -5.42, 9.54], ["Ru", 0.0, -6.2, 3.19], ["Ru", 2.69, -12.39, 9.55], ["Ru", 9.39, -3.87, 3.16], ["Ru", 9.38, -3.88, 7.41], ["Ru", 8.06, -3.11, 9.51], ["Ru", -1.35, -3.87, 3.17], ["Ru", 6.68, -0.77, 5.3], ["Ru", 8.05, -1.55, 7.43], ["Ru", 12.08, -10.07, 1.06], ["Ru", 13.42, -10.85, 3.17], ["Ru", 5.38, -17.04, 5.29], ["Ru", 12.07, -8.52, -1.06], ["Ru", 13.42, -7.75, 1.05], ["Ru", 4.03, -8.52, -5.3], ["Ru", 6.72, -14.71, 9.53], ["Ru", 13.42, -6.2, 3.18], ["Ru", 12.08, -5.41, 5.28], ["Ru", 2.7, -6.2, -1.06], ["Ru", 10.75, -3.08, 5.3], ["Ru", 4.04, -10.06, 13.77], ["Ru", 10.74, -1.53, 7.42], ["Ru", 14.76, -10.07, 1.06], ["Ru", 5.38, -10.84, -5.33]]}, "run_times": ["relaxations with the learned potential PET-MAD, and not DFT, 4 runs (192 atoms): 26 to 36 s each on 4 vCPUs (AMD EPYC).", "PBEsol relaxation, in VASP, 4 runs (192 atoms): 1,174 to 2,603 s each on 32 vCPUs (AMD EPYC).", "r²SCAN single point with optical matrix elements, in VASP, 6 runs (192 atoms): 1,785 to 4,327 s each on 32 vCPUs (AMD EPYC, Intel Xeon).", "PBEsol single point with optical matrix elements, in VASP, 6 runs (192 atoms): 1,467 to 2,406 s each on 32 vCPUs (AMD EPYC, Intel Xeon).", "LDA single point with optical matrix elements, in VASP, 6 runs (192 atoms): 1,683 to 3,692 s each on 32 vCPUs (AMD EPYC, Intel Xeon)."]}